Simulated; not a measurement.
{"formula": "Y2AlTe", "space_group": "Cmcm", "property": "plasma frequency and Fermi velocity", "method": {"name": "r²SCAN+rVV10", "program": "The DFT code and BoltzTraP2 26.3.1", "known_error": "In our tests on 28 metals, its plasma frequencies missed the measured ones by 13% in the median and were mostly too high, most of all in the magnets Fe and FeSn, at 1.7 and 2.6 times the measured."}, "notes": ["BoltzTraP2 interpolated the bands from 179 irreducible k-points. The sums over the Fermi surface are at 300 K, without spin–orbit coupling. The plasma frequency is Drude's, unscreened. All electrons are taken to have one mean free path λ, which isn't calculated. Correlations that make electrons heavier are left out."], "values": {"plasma_frequency_eV": 2.72, "rms_fermi_velocity_1e5_m_per_s": 3.5, "resistivity_times_mean_free_path_1e-16_ohm_m2": 25.6, "lowest_plasma_frequency_eV": 2.21, "highest_plasma_frequency_eV": 3.41, "resistivity_times_mean_free_path_along_best_axis_1e-16_ohm_m2": 17.0, "resistivity_times_mean_free_path_along_worst_axis_1e-16_ohm_m2": 36.7}, "structure": {"cell": {"a": 4.405, "b": 23.359, "c": 4.199}, "sites": [["Y", "4c", 0, 0.0629, 0.25], ["Y", "4c", 0, 0.331, 0.25], ["Al", "4c", 0, 0.4633, 0.25], ["Te", "4c", 0, 0.1943, 0.25]], "relaxed_in": "r²SCAN+rVV10", "starting_structure": "a calculated one from the Alexandria database"}, "ground_state": {"method": "r²SCAN+rVV10", "program": "dft", "energy_above_hull_meV_per_atom": 0, "magnetic_order": "none"}, "notes_on_the_results": {"notes": ["The plasma frequency is 3.41 eV along c, 2.37 along b and 2.21 along a, with a root mean square of 2.72. On their own k-mesh, these sums have 0.62 states per eV and atom at the Fermi level.", "The resistivity times λ is 17.0 × 10⁻¹⁶ Ω m² along c, 32.5 along b and 36.7 along a, with a harmonic mean of 25.6."]}, "run_times": {"this_property": ["r²SCAN+rVV10 single point with band energies, 3 runs (8 atoms, 200 k-points): from 8 s (bands at 179 k-points) to 11 s (bands at 320 k-points) on 16 vCPUs (AMD EPYC), summing to 30 s.", "BoltzTraP2, band interpolation and Boltzmann transport, 2 runs (8 atoms, 6 bands): 3 s (80 irreducible k-points) and 5 s (179 irreducible k-points) on 4 vCPUs (AMD EPYC).", "Together these used 8.5 vCPU-minutes."]}}